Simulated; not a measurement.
{"formula": "SmPS4", "space_group": "I4_1/acd", "property": "lattice thermal conductivity", "of": {"temperature_K": 300}, "method": {"name": "the phonons' Boltzmann equation with three-phonon, four-phonon and isotope scattering, and wave-like tunnelling between branches, on forces from r²SCAN", "program": "Our DFT code, phono3py 4.13 and FourPhonon 1.3, with our own scripts for the force constants", "known_error": "In our test of r²SCAN near 300 K on 44 crystals that are bonded in three dimensions, it lay typically 13% above single crystals' measured values and 50% above polycrystals', and one in ten was off by a factor of 2."}, "notes": ["The conductivity is a mean over directions, for the perfect lattice as it is at 0 K, whether or not that survives to this temperature.", "The force constants were fitted to the forces in 30 randomly displaced supercells, with Born charges found by perturbation theory in our DFT code with r²SCAN.", "The strongest bonds set the cubic forces' share, which says little of a loosely held atom.", "The carriers' medians are weighted by the heat that each mode carries, and that of the free path needn't be the product of the other two. These medians follow whichever modes still carry the heat, so more scattering can raise them.", "Branches are counted from the lowest at each wavevector.", "The phonons' mesh has 150 wavevectors, and a listed mode's share of the heat is that of all its equivalent wavevectors together. The modes nearest Γ also stand for the longer waves that the mesh misses, so their shares, and those of the lowest frequencies, depend on the mesh.", "Tunnelling between branches is in the conductivity, and is left out of the shares of the heat and of the medians.", "The 4f levels of Sm, which scatter phonons and hold heat in a real crystal, are left out.", "An element's sites are numbered in the order in which the structure lists them.", "Wavevectors q are in the reciprocal axes of the conventional cell.", "Our tests of these vibrations against measurement had no crystal with a partly filled 4f shell in the core.", "The remaining notes are on the crystal's structure and ground state.", "Sm is calculated as trivalent, with its 4f electrons held in the core, so their moment and levels are left out. Its PAW file is pslibrary's, regenerated with an added f projector that was set by agreement with VASP.", "Sm's empty 4f level may really lie below the conduction band, and narrow the gap.", "The gap in r²SCAN is usually too narrow, unless a real 4f level lies inside it."], "caution": "The crystal's structure or ground state is in some doubt; see the notes after the results.", "structure": {"origin_choice": 2, "cell": {"a": 10.862, "c": 19.283}, "sites": [["Sm", "8a", 0, 0.25, 0.375], ["Sm", "8b", 0, 0.25, 0.125], ["P", "16e", 0.0377, 0, 0.25], ["S", "32g", 0.0666, 0.0027, 0.8378], ["S", "32g", 0.0906, 0.1131, 0.0024]], "relaxed_in": "r²SCAN", "starting_structure": "a measured one from the Crystallography Open Database"}, "values": {"conductivity_W_per_m_K": 2.0, "conductivity_by_axis_W_per_m_K": {"a": 1.9, "b": 1.9, "c": 2.1}, "isotopically_pure_conductivity_W_per_m_K": 2.0, "conductivity_in_100_nm_grains_W_per_m_K": 1.2, "conductivity_by_axis_within_one_100_nm_grain_W_per_m_K": {"a": 1.2, "b": 1.2, "c": 1.2}, "frequency_below_which_heat_is_carried_in_100_nm_grains_cm-1": {"50%": 37, "90%": 81}, "percent_of_heat_by_the_lowest_three_branches_in_100_nm_grains": 68, "lattice_thermal_diffusivity_mm2_per_s": 1.3, "isochoric_heat_capacity_MJ_per_m3_K": 1.5, "heat_carriers": {"median_free_path_nm": 74, "median_speed_km_per_s": 2.4, "median_lifetime_ps": 26, "percent_of_heat_capacity_that_carries_half_the_heat": 0.27}, "frequency_below_which_heat_is_carried_cm-1": {"50%": 31, "90%": 60}, "percent_of_heat_by_frequency_cm-1": {"0 to 20": 19, "20 to 30": 27, "30 to 40": 27, "40 to 50": 10, "50 to 60": 6, "60 to 70": 3, "70 to 80": 1, "80 to 90": 1, "over 90": 5}, "percent_of_heat_by_branch": {"1": 27, "2": 25, "3": 28, "4": 4, "5": 2, "6": 1, "7 to 144": 12}, "modes_that_carry_the_most_heat": [{"branch": 3, "at": "q = (1/5, 0, 1/3)", "equivalent_wavevectors": 8, "frequency_cm-1": 38, "speed_km_per_s": 4.0, "lifetime_ps": 26, "percent_of_heat": 7.2}, {"branch": 1, "at": "q = (1/5, 0, 0)", "equivalent_wavevectors": 4, "frequency_cm-1": 15, "speed_km_per_s": 2.3, "lifetime_ps": 130, "percent_of_heat": 7.0}, {"branch": 3, "at": "q = (1/5, 0, 0)", "equivalent_wavevectors": 4, "frequency_cm-1": 26, "speed_km_per_s": 4.0, "lifetime_ps": 35, "percent_of_heat": 6.0}, {"branch": 2, "at": "q = (1/5, 0, 0)", "equivalent_wavevectors": 4, "frequency_cm-1": 16, "speed_km_per_s": 2.5, "lifetime_ps": 79, "percent_of_heat": 5.5}, {"branch": 1, "at": "q = (1/5, 0, 1/3)", "equivalent_wavevectors": 8, "frequency_cm-1": 20, "speed_km_per_s": 2.3, "lifetime_ps": 58, "percent_of_heat": 5.4}, {"branch": 3, "at": "q = (1/5, 1/5, 0)", "equivalent_wavevectors": 4, "frequency_cm-1": 36, "speed_km_per_s": 3.8, "lifetime_ps": 34, "percent_of_heat": 4.5}, {"branch": 3, "at": "q = (0, 0, 1/3)", "equivalent_wavevectors": 2, "frequency_cm-1": 29, "speed_km_per_s": 4.9, "lifetime_ps": 36, "percent_of_heat": 4.3}, {"branch": 3, "at": "q = (1/5, 1/5, 1/3)", "equivalent_wavevectors": 8, "frequency_cm-1": 44, "speed_km_per_s": 3.4, "lifetime_ps": 19, "percent_of_heat": 3.5}], "heat_capacity_weighted_anharmonic_linewidth_percent_of_frequency": 2.7, "cubic_forces_at_classical_thermal_displacements_percent_of_harmonic": 16, "four_phonon_percent_of_heat_carrying_phonons_scattering": 5, "tunnelling_percent_of_conductivity": 13}, "ground_state": {"method": "r²SCAN", "program": "our DFT code", "energy_above_hull_meV_per_atom": 0, "magnetic_order_without_4f_moments": "none"}, "notes_on_the_results": {"notes": ["The conductivity would be 5% higher without four-phonon scattering, and unchanged in the relaxation-time approximation.", "Our own correction for the longest sound waves, which phono3py's mesh samples poorly, gives 19% of the conductivity.", "The grains' walls are taken to scatter every phonon. The conductivity in grains includes 0.26 W/(m K) of tunnelling, which was calculated again with the walls' scattering added to the modes' widths. The values by axis within one grain include tunnelling.", "Tunnelling isn't calculated again for the mean values without four-phonon scattering and with one isotope of each element, but is held at 0.26 W/(m K).", "By the fitted force constants, the lowest optical mode at Γ is 52 cm⁻¹, moving the atoms mostly perpendicular to c, with 69% of its kinetic energy on Sm (47% on Sm2 and 23% on Sm1) and 25% on S (13% on S1 and 12% on S2); and the lowest mode of the waves that double the cell, at the zone-boundary point q = (0, 0, 1), is 32 cm⁻¹, moving the atoms mostly perpendicular to c, with 58% of its kinetic energy on Sm (30% on Sm1 and 28% on Sm2) and 35% on S (22% on S2 and 14% on S1). Under 40 cm⁻¹ the fit can be off by tens of cm⁻¹, and can hide a weak instability. A mode can be low because its atoms are heavy, so these shares needn't show which atom is held most loosely.", "A separate calculation of its harmonic spectrum, by frozen waves, found no imaginary mode at its own wavevectors.", "The remaining notes are on the crystal's structure and ground state.", "The crystal's relaxation moved far from the starting structure.", "Learned potentials relaxed some other structures of this formula and put them higher, and DFT didn't calculate them, so one may still be lower."]}, "run_times": {"this_property": ["Drawing of randomly displaced supercells: 3 s on 4 vCPUs (Intel Xeon).", "Our DFT code, r²SCAN single point, 34 runs: from 15 s (144 atoms, 2 k-points) to 2.0 min (240 atoms, 4 k-points) on 16 vCPUs (AMD EPYC), summing to 28 min.", "Our DFT code, r²SCAN DFPT permittivity and Born charges with their ground state (48 atoms, 16 k-points, 16-point k-mesh for the field's response in a reduced basis): 9.0 min on 16 vCPUs (AMD EPYC).", "phono3py and FourPhonon, phonon Boltzmann transport with three-phonon scattering and randomly sampled four-phonon processes, after a fit of force constants to given forces (48 atoms, 150 three-phonon q-points): 13 min on 16 vCPUs (AMD EPYC).", "Together these used 13 vCPU-hours."]}}